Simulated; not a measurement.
{"formula": "Ba3Ti2O7", "space_group": "I4/mmm", "property": "Seebeck coefficient against doping and temperature", "of": {"carriers": "holes"}, "method": {"name": "Boltzmann equation at a constant relaxation time, on HSE06's bands with spin–orbit coupling, as our own script fitted them to its levels and r²SCAN's", "program": "The DFT code and BoltzTraP2 26.3.1", "known_error": "In our only tests with gaps over 1 eV in r²SCAN, on three oxides and TiCoSb, whose gaps reach 2.2 eV, it fell short of all 14 measured coefficients, typically by a third. Our checks add no k-points between the lines that a note describes, so a value can occasionally be off by several times what they show, above all where many bands cross near an edge, as in a supercell."}, "notes": ["Each mass is that of one parabolic band with as many holes and the same conductivity or Seebeck coefficient.", "The values without an axis are for grains of all orientations side by side.", "While one sign of carrier conducts, the coefficient depends on how the relaxation time changes with energy, and not on its length. The second set of values has scattering in proportion to the density of states, which in doped crystals missed measurements by more, nearly always falling short, and sometimes had the wrong sign.", "Doping only moves the Fermi level in the static crystal's bands, which is crude at 10²¹ per cm³. Phonon drag and polarons are left out, and whether the crystal can be so doped or so heated isn't calculated.", "The remaining notes are on the crystal's structure and ground state.", "The gap in r²SCAN is typically 20 to 30% too narrow, by our tests."], "caution": "Some of these results are doubtful; see the notes after them.", "structure": {"cell": {"a": 4.004, "c": 21.34}, "sites": [["Ba", "2a", 0, 0, 0], ["Ba", "4e", 0, 0, 0.1833], ["Ti", "4e", 0, 0, 0.405], ["O", "2b", 0, 0, 0.5], ["O", "4e", 0, 0, 0.3142], ["O", "8g", 0, 0.5, 0.0945]], "relaxed_in": "r²SCAN", "starting_structure": "a calculated one from the Alexandria database"}, "values": {"net_doping_per_cm3": [1e+18, 1e+19, 1e+20, 1e+21], "seebeck_coefficient_microvolt_per_K": {"300 K": [788, 590, 393, 202], "600 K": [852, 654, 456, 258], "900 K": [885, 687, 488, 290]}, "seebeck_coefficient_with_scattering_by_density_of_states_microvolt_per_K": {"300 K": [625, 427, 234, 91], "600 K": [779, 581, 385, 208], "900 K": [848, 650, 452, 262]}, "seebeck_coefficient_by_axis_microvolt_per_K": {"a": {"300 K": [784, 586, 389, 202], "600 K": [857, 659, 460, 264], "900 K": [893, 694, 496, 298]}, "c": {"300 K": [798, 600, 402, 202], "600 K": [839, 640, 442, 241], "900 K": [860, 662, 463, 263]}}, "conductivity_over_relaxation_time_1e18_per_ohm_m_s": {"300 K": [0.0083, 0.083, 0.83, 7.8], "600 K": [0.0072, 0.072, 0.71, 7.0], "900 K": [0.0067, 0.067, 0.67, 6.6]}, "conductivity_over_relaxation_time_by_axis_1e18_per_ohm_m_s": {"a": {"300 K": [0.0092, 0.092, 0.91, 8.5], "600 K": [0.008, 0.08, 0.79, 7.8], "900 K": [0.0076, 0.076, 0.76, 7.6]}, "c": {"300 K": [0.0066, 0.066, 0.66, 6.5], "600 K": [0.0055, 0.055, 0.55, 5.4], "900 K": [0.0047, 0.047, 0.47, 4.6]}}, "fermi_level_below_the_valence_band_top_eV": {"300 K": [-0.16, -0.1, -0.04, 0.03], "600 K": [-0.38, -0.26, -0.14, -0.02], "900 K": [-0.62, -0.44, -0.27, -0.08]}, "conductivity_mass_in_electron_masses": {"300 K": [3.4, 3.4, 3.4, 3.6], "600 K": [3.9, 3.9, 3.9, 4.0], "900 K": [4.2, 4.2, 4.2, 4.3]}, "seebeck_mass_in_electron_masses": {"300 K": [9.8, 9.8, 9.8, 9.8], "600 K": [8.0, 8.0, 8.0, 7.8], "900 K": [6.9, 6.9, 6.9, 6.8]}, "highest_power_factor_over_relaxation_time_1e10_W_per_m_K2_s": {"300 K": 32, "600 K": 46, "900 K": 55}, "doping_at_that_power_factor_per_cm3": {"300 K": 1e+21, "600 K": 1e+21, "900 K": 1e+21}, "seebeck_coefficient_at_that_power_factor_microvolt_per_K": {"300 K": 202, "600 K": 258, "900 K": 290}, "gap_of_these_bands_eV": 3.36}, "ground_state": {"method": "r²SCAN", "program": "dft", "energy_above_hull_meV_per_atom": 7, "magnetic_order": "none"}, "notes_on_the_results": {"notes": ["The bands are r²SCAN's, corrected by a fit to HSE06's own levels at 42 k-points. Near the edges the fit misses a point that is left out of it by about 3 meV, on average.", "The bands have a gap of 3.36 eV, against a gap of 2.31 eV in r²SCAN with spin–orbit coupling.", "Within 0.3 eV of their top, the valence bands have maxima at the zone-boundary point k = (0, 0, 1) (one valley), at the zone-boundary point k = (0.5, 0, 0.5) (2 valleys, 0.03 eV lower), at a point near k = (0.18, 0, 0.01) (4 valleys, 0.03 eV lower), at the zone-boundary point k = (0.5, 0.5, 0) (2 valleys, 0.04 eV lower) and further off at other points. Here k is in the reciprocal axes of the conventional cell. Valleys with a barrier of under 15 meV between them count as one. Where two bands cross, the interpolation can make the crossing look like a valley.", "The sums count the calculated bands' states within 1.2 eV of the band edges, with BoltzTraP2's limit on the Fermi function's argument (fd._FD_XMAX) set to 60. For the second set, our script finds the mean squared velocity at each energy in bins of 0.005 meV, on up to eight randomly shifted k-meshes.", "BoltzTraP2 interpolated the bands from 398 k-points that symmetry leaves distinct, and misses further points near the edges by about 1 meV. The crystal's lattice planes lie up to 10.7 Å apart, so each k-point near a band edge was put on a line of 12 across the zone, at right angles to those planes. As a check, the sums were repeated with lines of half as many, and with a Fourier series that is smoother from one line to the next, each time with other random shifts. That changes the given tables of Seebeck coefficients and conductivities by 3% or less, with a coefficient's size taken as at least 86 μV/K and at most 500.", "The highest power factor is sought among the dopings of 10¹⁷ to 10²¹ per cm³ that give the coefficient the carriers' own sign, and leave the Fermi level within 0.5 eV of the gap. At 300, 600 and 900 K it is still rising at one of those limits."]}, "run_times": {"this_property": ["r²SCAN+SOC single point with band energies, 5 runs (12 atoms, 64 k-points): from 8 s (bands at 41 k-points) to 20 s (bands at 80 k-points) on 16 vCPUs (AMD EPYC), summing to 65 s.", "r²SCAN+SOC single point with band energies (12 atoms, 64 k-points, bands at 6 k-points): 15 s on 4 vCPUs (AMD EPYC).", "Gaussian-process model of a hybrid's correction to the bands, 3 runs: 1 to 2 s each on 4 vCPUs (AMD EPYC), summing to 5 s.", "HSE06+SOC single point with band energies, 2 runs (12 atoms, 25 k-points, light settings): 57 s (bands at 16 k-points) and 69 s (bands at 20 k-points) on 16 vCPUs (AMD EPYC).", "r²SCAN+SOC single point with band energies, 2 runs (12 atoms, 64 k-points): 14 s (bands at 111 k-points) and 15 s (bands at 110 k-points) on 16 vCPUs (Intel Xeon).", "BoltzTraP2, band interpolation and Boltzmann transport, 3 runs (12 atoms, 13 bands): from 24 s to 38 s (both of those: 398 irreducible k-points) on 4 vCPUs, summing to 94 s.", "BoltzTraP2, band interpolation and search for valleys (12 atoms, 13 bands, 183 irreducible k-points): 5 s on 4 vCPUs (Intel Xeon).", "Together these used 67 vCPU-minutes."]}}